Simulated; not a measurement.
{"formula": "LiAg", "space_group": "Pm-3m", "property": "Seebeck coefficient against doping and temperature", "of": {"carriers": "holes"}, "method": {"name": "Boltzmann equation at a constant relaxation time, on r²SCAN's bands with spin–orbit coupling", "program": "The DFT code and BoltzTraP2 26.3.1", "known_error": "In our tests on six undoped semimetals at 300 K, it had the wrong sign in four, and missed the measured coefficients by 9 to 177 μV/K. In later tests with the DFT code on ScAs and WSi₂, whose bands overlap by over 1 eV, it had the right signs, and missed their small coefficients by up to 7 μV/K. Our only test on a doped crystal whose bands overlap by over 0.1 eV in r²SCAN was Cu₃SbSe₄, which is really a semiconductor, and there it missed measured coefficients by up to 340 μV/K."}, "notes": ["Each mass is that of one parabolic band with as many holes and the same conductivity or Seebeck coefficient. Those are of the holes alone, and count the undoped crystal's own among them.", "While one sign of carrier conducts, the coefficient depends on how the relaxation time changes with energy, and not on its length. The second set of values has scattering in proportion to the density of states, which in doped crystals missed measurements by more, nearly always falling short, and sometimes had the wrong sign. Among undoped semimetals it had the measured sign in CoSi, NbP, NbAs, TaAs and ScAs, but on r²SCAN's bands not in Fe₂VAl.", "Doping only moves the Fermi level in the static crystal's bands, which is crude at 10²¹ per cm³. Phonon drag and polarons are left out, and whether the crystal can be so doped or so heated isn't calculated.", "The remaining notes are on the crystal's structure and ground state.", "A real form can lie above another if it is made at high pressure or temperature. DFT can also misrank two forms, as r²SCAN puts rutile above anatase, and hcp Co above bcc."], "caution": "Some of these results are doubtful; see the notes after them.", "structure": {"cell": {"a": 3.143}, "sites": [["Li", "1a", 0, 0, 0], ["Ag", "1b", 0.5, 0.5, 0.5]], "relaxed_in": "r²SCAN", "starting_structure": "a measured one from the Crystallography Open Database"}, "values": {"net_doping_per_cm3": [1e+18, 1e+19, 1e+20, 1e+21], "seebeck_coefficient_microvolt_per_K": {"300 K": [-3, -3, -3, -3], "600 K": [-6, -6, -6, -6], "900 K": [-9, -9, -9, -9]}, "seebeck_coefficient_with_scattering_by_density_of_states_microvolt_per_K": {"300 K": [0, 0, 0, 1], "600 K": [1, 1, 1, 1], "900 K": [2, 2, 2, 2]}, "conductivity_over_relaxation_time_1e18_per_ohm_m_s": {"300 K": [1200, 1200, 1200, 1200], "600 K": [1200, 1200, 1200, 1200], "900 K": [1200, 1200, 1200, 1200]}, "undoped_seebeck_coefficient_microvolt_per_K": {"300 K": -3, "600 K": -6, "900 K": -9}, "undoped_seebeck_coefficient_with_scattering_by_density_of_states_microvolt_per_K": {"300 K": 0, "600 K": 1, "900 K": 2}, "undoped_conductivity_over_relaxation_time_1e18_per_ohm_m_s": {"300 K": 1200, "600 K": 1200, "900 K": 1200}, "undoped_carriers_of_each_sign_per_cm3": {"300 K": 7.2e+21, "600 K": 7.2e+21, "900 K": 7.3e+21}, "fermi_level_below_the_valence_band_top_eV": {"300 K": [4.18, 4.18, 4.19, 4.24], "600 K": [4.18, 4.18, 4.19, 4.24], "900 K": [4.19, 4.19, 4.19, 4.24]}, "conductivity_mass_in_electron_masses": {"300 K": [0.45, 0.45, 0.45, 0.46], "600 K": [0.45, 0.45, 0.45, 0.46], "900 K": [0.45, 0.45, 0.45, 0.46]}, "seebeck_mass_in_electron_masses": {"300 K": [0.56, 0.56, 0.55, 0.58], "600 K": [0.53, 0.53, 0.53, 0.54], "900 K": [0.51, 0.51, 0.51, 0.53]}, "overlap_of_these_bands_eV": 5.65}, "ground_state": {"method": "r²SCAN", "program": "dft", "energy_above_hull_meV_per_atom": 11, "magnetic_order": "none"}, "notes_on_the_results": {"notes": ["The undoped crystal's own electrons and holes change the coefficient by 10 μV/K or more up to 10²⁰ per cm³ at 300 K, up to 10²¹ at 600 K and up to 10²¹ at 900 K, and the second set's often at heavier doping and lower temperature too. Those values, of which some even have their sign reversed, hang on the overlap, and on giving electrons and holes the same relaxation time. r²SCAN can close a real gap. HSE06 gives these bands no gap.", "The bands have an overlap of 5.65 eV, against an overlap of 6.00 eV without spin–orbit coupling. A narrow gap or an overlap can change much with the method, and these results with it.", "Within 0.3 eV of their top, the valence bands have maxima at R (one valley). Valleys with a barrier of under 15 meV between them count as one.", "BoltzTraP2 interpolated the bands from 797 k-points that symmetry leaves distinct, and misses further points in and around the overlap by about 4 meV.", "If the real crystal has a gap, even HSE06 may leave it too narrow or closed, since the structure was relaxed without one, which can move the bonds that set it.", "The undoped values hang on the overlap, and the coefficient above all on the assumption that electrons and holes have the same relaxation time. At 600 and 900 K the two sets disagree even in its sign, so the bands alone don't settle it.", "No doping that was calculated gives the coefficient the carriers' own sign, so they have no power factor.", "The remaining notes are on the crystal's structure and ground state.", "The crystal lies 11 meV per atom above another structure of this formula, one from Alexandria in space group I4_1/amd."]}, "run_times": {"this_property": ["r²SCAN+SOC single point with band energies, 4 runs (2 atoms, 13×13×13 k-mesh): from 10 s (bands at 60 k-points) to 19 s (bands at 248 k-points) on 4 vCPUs (Intel Xeon), summing to 57 s.", "BoltzTraP2, band interpolation and Boltzmann transport (2 atoms, 3 bands, 797 irreducible k-points): 64 s on 4 vCPUs (AMD EPYC).", "BoltzTraP2, band interpolation and search for valleys (2 atoms, 3 bands, 797 irreducible k-points): 58 s on 4 vCPUs (AMD EPYC).", "Together these used 12 vCPU-minutes."]}}